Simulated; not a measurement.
{"material": "amorphous ZrO₂", "defect": "Te in place of Zr", "method": "These results are calculated by density functional theory, in the hybrid HSE06 unless a key names another functional. The film is modelled by 6 periodic cells, with no surface, which were chosen from 12 for a low energy and a wide gap. First the learned potential PET-MAD-S 1.6 quenched them from the melt at about 70 K/ps, with springs to keep hot anions from pairing. r²SCAN then aged each by keeping whichever of over 100 local disturbances lowered it, and r²SCAN+rVV10 relaxed it to zero stress. Plain r²SCAN then relaxed its atoms once more. Each site is a random Zr atom of a cell. The film only relaxes about the defect, and isn't melted or annealed with it, so an impurity that was there during growth may be bonded otherwise. Our plane-wave PAW DFT code relaxed each charge at fixed volume and spin, first in r²SCAN (500 eV) from distorted starts and from the neighbouring charges' structures, and then in HSE06 (450 eV) from the best of those, at Γ. Spin–orbit coupling and zero-point motion are left out. Charged cells have Kumagai and Oba's correction, and vertical levels that of Gake et al., both in our own code, with the film's dielectric constants from perturbation theory in r²SCAN, at Γ in one to three of its cells.", "known_error": "In our tests, mostly on vacancies, H and main-group guests in oxides and nitrides, a site's thermodynamic level in HSE06 moved by 0.05 eV in VASP at the same structures (root mean square), by 0.2 in a cell four times as large, and by 0.2 with 60% more starts, which moved a mean of six sites by 0.1. Most hardly moved, and a few by 1 eV or more. Those starts moved HSE06's vertical levels by 0.4 eV, and formation energies in both HSE06 and r²SCAN by 0.2, apart from two sites in Si₃N₄. Where we compared them, HSE06's gaps of such cells lay from about 1.5 eV under measured ones (SiO₂ and AlN) to about 1 over (Nb₂O₅), so whether a level near an edge is in a real film's gap isn't settled.", "check_against_measurements": "In HSE06, eleven vertical levels in amorphous oxides were 0.9 eV from measured absorption, photoemission and detrapping energies (root mean square), which misses our bar of 0.6, though an absorption also has the attraction that these leave out. The error in a change was 1.2 eV, against 2.1 for predicting none. HSE06's thermodynamic levels in two silicate glasses failed against redox potentials in melts: under 80% of pairs were in order, and changes were worse than predicting none. A melt compensates each charge and these cells don't, and the errors follow the defect's charge, by about 1 eV for each unit.", "definitions": "A level is the Fermi level at which two relaxed charges are equal in energy, whatever barrier lies between them. A vertical level keeps the atoms of its first charge, and has no attraction between electron and hole. Each method's edges are its own highest filled and lowest empty levels of the same cell with nothing added. They can be tail states, and they and the film's own traps can lie on the miscoordinated atoms that a fast quench leaves. U is the level at which a charge gains an electron less that at which it loses one. It is given only at sites where every carrier is on or beside the defect, and the spin on the Te changes in both steps with no bond between anions made or broken, so its mean needn't be the difference of the mean levels. A carrier counts as spread if under about half of it lies in a sphere of 15 atoms' volume. So small a cell can't hold a shallow, hydrogen-like state. A state with no unpaired electron is spin-restricted. Each method has its own state of each charge, which is the lowest that it found, except that one with a spread carrier has to be 0.7 eV lower to count, and one with a carrier trapped elsewhere 0.5 eV. Charges that weren't tried can be lower, as the film itself can trap further carriers. A bond is any contact within 0.45 Å of the covalent radii's sum that no third atom bridges at over 80°. Formation energies have the Fermi level at the method's own valence edge, and exchange atoms with trigonal Te and ω-Zr. They leave out what the glass itself gained, where undoing the defect shows a gain. If the Te held all the change, its formal valence would be the charge plus 4. An atom's spin or share is that in its Voronoi cell.", "charges_tried": ["+2", "+1", "0", "−1"], "site": "2 of 6", "place_angstrom": [10.33, 5.08, 0.46], "bonds_of_the_Zr_that_was_there_in_r2scan": "O at 2.00, O at 2.03, O at 2.04, O at 2.17, O at 2.20, O at 2.24 Å", "the_host_cells_atoms_by_number_of_bonds_in_r2scan": {"O": {"2": 3, "3": 43, "4": 26}, "Zr": {"5": 1, "6": 15, "7": 16, "8": 4}}, "structure_before_relaxing_made_from_the_r2scan_host": {"lattice_angstrom": [[10.861, 0.151, -0.11], [0.15, 10.76, 0.045], [-0.113, 0.045, 11.464]], "positions_angstrom": {"O1": [0.73, 4.31, 7.29], "O2": [6.19, 6.11, 2.67], "O3": [8.78, 1.59, 7.95], "O4": [4.35, 8.71, 2.46], "O5": [4.2, 3.57, 3.59], "O6": [9.13, 3.8, 9.23], "O7": [7.6, 9.47, 9.8], "O8": [1.07, 7.69, 3.89], "O9": [5.86, 8.81, 6.15], "O10": [7.68, 1.45, 10.52], "O11": [7.83, 4.8, 4.19], "O12": [6.76, 4.52, 10.33], "O13": [4.13, 9.44, 11.27], "O14": [4.54, 1.29, 11.32], "O15": [1.92, 7.58, 10.97], "O16": [0.41, 2.26, 9.18], "O17": [2.06, 2.89, 0.31], "O18": [6.11, 3.83, 1.19], "O19": [1.89, 5.22, 5.14], "O20": [6.24, 3.5, 5.52], "O21": [0.19, 0.56, 0.43], "O22": [4.6, 7.07, 7.99], "O23": [7.41, 7.14, 4.8], "O24": [0.77, 10.2, 3.79], "O25": [3.66, 10.44, 4.67], "O26": [0.07, 10.2, 6.84], "O27": [3.08, 10.4, 7.68], "O28": [3.69, 4.33, 6.91], "O29": [3.76, 1.9, 5.94], "O30": [10.2, -0.07, 9.42], "O31": [2.92, 2.02, 8.66], "O32": [1.68, 2.32, 4.25], "O33": [6.6, 6.89, 9.81], "O34": [0.8, 1.76, 6.66], "O35": [5.22, 6.02, 5.3], "O36": [10.17, 5.62, 4.28], "O37": [10.24, 1.79, 2.98], "O38": [8.07, 9.63, 7.39], "O39": [2.84, 6.3, 2.16], "O40": [9.06, 10.29, 1.9], "O41": [8.75, 6.04, 10.92], "O42": [6.71, 9.46, 3.83], "O43": [2.85, 5.44, 9.22], "O44": [2.15, 10.86, 10.16], "O45": [7.63, 2.49, 3.04], "O46": [9.8, 7.99, 6.16], "O47": [0.65, 5.04, 10.47], "O48": [8.58, 4.92, 1.79], "O49": [0.96, 8.74, 9.03], "O50": [7.55, 6.92, 7.42], "O51": [1.6, 6.89, 7.17], "O52": [6.26, 4.65, 7.89], "O53": [5.37, 1.07, 2.92], "O54": [9.03, 4.99, 6.86], "O55": [10.57, 6.73, 1.85], "O56": [10.1, 6.87, 8.51], "O57": [10.09, 3.06, 0.39], "O58": [6.09, 0.96, 6.67], "O59": [9.24, 8.35, 3.64], "O60": [0.41, 4.04, 2.4], "O61": [6.71, 10.44, 1.16], "O62": [7.72, 7.58, 1.28], "O63": [10.16, 8.82, 0.2], "O64": [8.83, 10.87, 4.72], "O65": [4.8, 6.33, 11.43], "O66": [9.67, 2.81, 5.3], "O67": [4.3, 3.73, 10.22], "O68": [3.55, 7.81, 4.91], "O69": [1.77, 8.99, 1.58], "O70": [2.76, 0.76, 2.15], "O71": [5.67, 1.89, 8.96], "O72": [5.43, 10.08, 8.53], "Zr73": [6.92, 5.76, 0.53], "Zr74": [5.48, 7.71, 4.08], "Zr75": [2.1, 3.29, 6.04], "Zr76": [3.45, 6.35, 6.39], "Zr77": [9.7, 1.86, 10.3], "Zr78": [2.2, 3.52, 9.95], "Zr79": [5.98, 2.73, 10.94], "Zr80": [10.01, 8.99, 7.95], "Zr81": [4.66, 10.47, 6.44], "Zr82": [8.51, 6.56, 3.11], "Zr83": [-0.11, 6.03, 6.3], "Zr84": [7.44, 0.43, 2.96], "Zr85": [0.94, 1.93, 1.68], "Zr86": [8.24, 5.58, 8.99], "Zr87": [4.92, 5.52, 9.45], "Zr88": [8.14, 9.26, 0.3], "Zr89": [8.09, 9.03, 5.37], "Zr90": [9.41, 3.56, 3.41], "Zr91": [4.7, 10.61, 1.38], "Zr92": [6.38, 8.25, 8.31], "Zr93": [7.22, 0.53, 8.55], "Zr94": [1.25, 6.65, 9.27], "Zr95": [5.25, 2.88, 7.09], "Zr96": [7.05, 5.39, 6.02], "Zr97": [2.51, 9.1, 3.61], "Zr98": [10.63, 8.91, 2.32], "Zr99": [10.6, 0.93, 4.9], "Zr100": [3.9, 0.38, 9.58], "Zr101": [9.94, 3.18, 7.4], "Zr102": [0.9, 9.53, 11.03], "Zr103": [3.56, 7.54, 0.77], "Zr104": [1.12, 0.43, 8.23], "Zr105": [6.09, 3.96, 3.24], "Zr106": [1.28, 5.77, 3.23], "Zr107": [3.61, 1.68, 3.81], "Te108": [10.33, 5.08, 0.46]}}, "gap_in_hse06_ev": 5.35, "gap_in_r2scan_ev": 4.2, "levels": [{"charges": "+2/+1", "above_valence_edge_in_hse06_ev": 3.03, "below_conduction_edge_in_hse06_ev": 2.32, "above_valence_edge_in_r2scan_ev": 2.12}, {"charges": "+1/0", "above_valence_edge_in_hse06_ev": 1.84, "below_conduction_edge_in_hse06_ev": 3.51, "above_valence_edge_in_r2scan_ev": 1.14}, {"charges": "0/−1", "above_valence_edge_in_hse06_ev": 4.91, "below_conduction_edge_in_hse06_ev": 0.44, "above_valence_edge_in_r2scan_ev": 4.01}, {"charges": "+2/0", "above_valence_edge_in_hse06_ev": 2.43, "below_conduction_edge_in_hse06_ev": 2.92, "above_valence_edge_in_r2scan_ev": 1.63}], "vertical_levels": [{"from_charge": "+2", "to_charge": "+1", "above_valence_edge_in_hse06_ev": 4.83, "below_conduction_edge_in_hse06_ev": 0.52}, {"from_charge": "+1", "to_charge": "+2", "above_valence_edge_in_hse06_ev": 1.0, "below_conduction_edge_in_hse06_ev": 4.35}, {"from_charge": "+1", "to_charge": "0", "above_valence_edge_in_hse06_ev": 3.19, "below_conduction_edge_in_hse06_ev": 2.16}, {"from_charge": "0", "to_charge": "+1", "above_valence_edge_in_hse06_ev": 0.66, "below_conduction_edge_in_hse06_ev": 4.68}, {"from_charge": "−1", "to_charge": "0", "above_valence_edge_in_hse06_ev": 2.57, "below_conduction_edge_in_hse06_ev": 2.78}], "u_by_charge_in_hse06_ev": {"+1": -1.19, "0": 3.07}, "states_in_hse06": [{"charge": "+2", "unpaired_electrons": 0, "lowest_of_the_charges_tried_at_fermi_levels": "below 2.43 eV", "formation_energy_in_r2scan_ev": 4.76, "correction_included_in_hse06_ev": 0.28, "bonds_of_the_added_Te": "O at 1.88, O at 1.88, O at 1.90, O at 1.96, O at 1.98, O at 1.99 Å", "unpaired_electrons_tried_in_either_method": [0], "starts": {"HSE06": 1, "r²SCAN": 6}, "largest_force_ev_per_angstrom": 0.022, "relaxed_positions_of_atoms_that_moved_over_0.15_angstrom": {"O32": [1.82, 2.64, 4.17], "O37": [10.4, 1.84, 3.04], "O41": [8.83, 5.89, 10.98], "O43": [2.76, 5.41, 9.35], "O47": [0.61, 5.13, 10.82], "O48": [8.73, 4.86, 1.8], "O55": [10.61, 6.62, 1.7], "O57": [10.07, 3.19, 0.28], "O60": [0.46, 4.1, 2.18]}}, {"charge": "+1", "unpaired_electrons": 1, "carriers": "on or beside the defect", "formation_energy_in_r2scan_ev": 6.87, "correction_included_in_hse06_ev": 0.09, "bonds_of_the_added_Te": "O at 1.90, O at 1.91, O at 2.04, O at 2.04, O at 2.19, O at 2.31 Å", "atoms_with_most_spin": [{"atom": "Te108", "spin": 0.25}, {"atom": "O47", "spin": 0.2, "from_the_added_atom_angstrom": 2.0, "bonds": "Te at 2.04, Zr at 2.13, Zr at 2.27 Å"}, {"atom": "O55", "spin": 0.17, "from_the_added_atom_angstrom": 2.3, "bonds": "Zr at 2.18, Zr at 2.19, Zr at 2.29, Te at 2.31 Å"}, {"atom": "O60", "spin": 0.15, "from_the_added_atom_angstrom": 2.2, "bonds": "Zr at 2.16, Te at 2.19, Zr at 2.29, Zr at 2.30 Å"}], "unpaired_electrons_tried_in_either_method": [1], "starts": {"HSE06": 1, "r²SCAN": 10}, "largest_force_ev_per_angstrom": 0.016, "relaxed_positions_of_atoms_that_moved_over_0.15_angstrom": {"O32": [1.79, 2.5, 4.2], "O41": [8.8, 5.9, 10.92]}}, {"charge": "0", "unpaired_electrons": 0, "carriers": "on or beside the defect", "lowest_of_the_charges_tried_at_fermi_levels": "above 2.43 eV and below 4.91 eV", "formation_energy_in_r2scan_ev": 8.02, "bonds_of_the_added_Te": "O at 1.91, O at 1.91, O at 2.04, O at 2.20 Å", "unpaired_electrons_tried_in_either_method": [0, 2], "starts": {"HSE06": 1, "r²SCAN": 19}, "largest_force_ev_per_angstrom": 0.02, "relaxed_positions_of_atoms_that_moved_over_0.15_angstrom": {"O41": [8.81, 5.91, 10.86], "O47": [0.54, 4.92, 10.2], "O55": [10.46, 6.94, 2.1], "O57": [10.06, 3.19, 0.29], "O60": [0.43, 3.95, 2.58]}}, {"charge": "−1", "unpaired_electrons": 1, "carriers": "on or beside the defect", "lowest_of_the_charges_tried_at_fermi_levels": "above 4.91 eV", "formation_energy_in_r2scan_ev": 12.03, "correction_included_in_hse06_ev": 0.04, "bonds_of_the_added_Te": "O at 1.91, O at 1.99, O at 2.37 Å", "atoms_with_most_spin": [{"atom": "Te108", "spin": 0.54}, {"atom": "O57", "spin": 0.1, "from_the_added_atom_angstrom": 2.6, "bonds": "Zr at 1.94, Zr at 2.11 Å"}], "other_minima": [{"uncorrected_energy_over_this_in_hse06_ev": -0.23, "unpaired_electrons": 1, "carriers": "some trapped elsewhere in the film"}], "unpaired_electrons_tried_in_either_method": [1], "starts": {"HSE06": 2, "r²SCAN": 19}, "largest_force_ev_per_angstrom": 0.039, "relaxed_positions_of_atoms_that_moved_over_0.15_angstrom": {"O47": [0.57, 4.9, 10.09], "O55": [10.42, 6.89, 2.07], "O60": [0.44, 3.98, 2.61], "Te108": [10.57, 5.45, 0.19]}}]}